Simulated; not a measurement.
{"title": "The residual resistivity of Ir (fcc) with Nb on sites of Ir, 5.8 for each 100 of all its sites", "composition, at.%": {"Ir": 94.2, "Nb": 5.8}, "the perfect crystal": "Ir (fcc), Fm-3m (225)", "series": ["The residual resistivity of Ir (fcc) with Nb on sites of Ir", "The residual resistivity of Ir (fcc) with defects, about 6 for each 100 of all the crystal's sites", "The residual resistivity of metals with Nb on sites of the host, about 6 for each 100 of all the crystal's sites"], "method": "The Kubo–Greenwood formula, summed by our own script on the levels and velocities of plane-wave PAW DFT in VASP 6.6.1, in r²SCAN, PBEsol and LDA, all on structures that PBEsol relaxed at 400 eV on 2×2×2 k-points. Each method has one self-consistent run on each cell, on 8 other inequivalent k-points, at 400 eV, with a Gaussian smearing of 0.1 eV and the PBE PAW datasets Nb_pv and Ir. The runs have no spin, and no moments were tried. A periodic cell conducts perfectly by itself, so each one's conductivity, as a mean over directions, was summed with an added scattering rate η of 0.1 to 0.5 eV (a Lorentzian's half width), and fitted to 1/(ρ + aη) + cη. The result is the cells' mean ρ, and the extrapolation is our own. The atoms are at rest, so it leaves out phonons, as well as grain boundaries, surfaces, spin–orbit coupling and localisation beyond the cell.", "structures found by": "Three supercells of different shapes each had 208 Ir sites. In each, 12 random Ir atoms were replaced by Nb. Each cell was shaken and relaxed on the learned potential PET-MAD, and PBEsol then relaxed its atoms and its cell. The disorder is frozen in, and wasn't annealed. We didn't calculate whether the crystal would hold so much, or would hold it in this form, so a real film may instead have other defects, clusters or a second phase.", "our tests": "We compared about 680 of our results with about 3 defects for each 100 sites, in PBEsol, with the dilute limit by another method and program, which they needn't match exactly. In hosts with ample carriers, about 530 defects with no spin gave a median of 0.99 times that limit, with four fifths between 0.78 and 1.22 times, and all between 0.3 and 2.5. Another 70 weak scatterers, whose limit is under 5 µΩ·cm, gave 0.8 to 2.3 times, and 34 that were run with spin 0.2 to 1.9. In semimetals and other hosts with few carriers, 46 gave 0.1 to 3.3 times. That leaves out the cases that we call unresolved and ten whose guests lay in another place, and no larger amount was compared. The functionals share these errors, so their spread is no bound on them.", "lab check": "This method narrowly passed its lab check on crystals. r²SCAN (or PBEsol, for three with moments) was off by a factor of 1.32 on average, where our limit for passing is 1.35, against the measured residual resistivities of 21 crystals with 2 to 26% of vacancies or solutes. It gave 0.6 to 1.3 times the measured value, but 3.5 times for one nitride whose perfect crystal is unstable. It put in the right order all ten pairs that differ only in amount, and whose measured values differ by over 20%. None had interstitials or exchanged atoms, and none was of NiAl, TiN, Ru, Mo, Rh or Ir.", "doubts": ["Spin–orbit coupling, which these values lack, raised the resistivity of a lone defect of their sort by 23% in our other runs."], "results": {"r²SCAN": {"the residual resistivity, in µΩ·cm": 17.1, "the same from each cell alone, µΩ·cm": [17.8, 17.2, 16.4], "the same from η of 0.2 to 0.6 eV, µΩ·cm": 18.0, "the same for the perfect crystal, which should give zero, µΩ·cm": 0.1, "states at the Fermi level, per eV and atom": 0.81, "the perfect crystal's states there": 0.81}, "PBEsol": {"the residual resistivity, in µΩ·cm": 16.0, "the same from each cell alone, µΩ·cm": [16.4, 16.2, 15.4], "the same from η of 0.2 to 0.6 eV, µΩ·cm": 16.8, "the same for the perfect crystal, which should give zero, µΩ·cm": 0.1, "states at the Fermi level, per eV and atom": 0.85, "the perfect crystal's states there": 0.84}, "LDA": {"the residual resistivity, in µΩ·cm": 16.0, "the same from each cell alone, µΩ·cm": [16.5, 16.0, 15.4], "the same from η of 0.2 to 0.6 eV, µΩ·cm": 16.8, "the same for the perfect crystal, which should give zero, µΩ·cm": 0.1, "states at the Fermi level, per eV and atom": 0.85, "the perfect crystal's states there": 0.84}}, "the methods' range, as % of their mean": 7, "the resistivity over the number of defects for each 100 of all the sites, µΩ·cm": {"r²SCAN": 3.0, "PBEsol": 2.8, "LDA": 2.8}, "each element's rough share of the states at the Fermi level within the atoms' spheres, in r²SCAN, %": {"Ir": 97, "Nb": 3}, "the relaxed cells, in PBEsol": {"density, g/cm³": 21.7, "the perfect crystal's density, g/cm³": 22.6, "swelling over the perfect crystal with as many sites, % by volume (unsure by 0.5 points or more)": 1.2, "the largest principal strain of any cell against the perfect crystal, at equal volumes, % (unsure by up to 2 points)": 0.1, "rms move of the atoms from their sites, Å": 0.03, "shortest and typical distance from an atom of the first element to the nearest of the second, Å": {"Nb–Nb": [2.86, 3.5], "Nb–Ir": [2.62, 2.68], "Ir–Ir": [2.65, 2.69]}}, "the first cell": {"vectors, Å": [[3.853, -9.617, 9.625], [3.844, -7.695, -11.547], [13.471, 5.77, 0.005]], "atoms, Å": [["Nb", 17.34, -11.55, -1.91], ["Nb", 9.62, -7.68, -5.77], ["Nb", 11.5, -11.5, -0.1], ["Nb", 15.41, -7.68, 0.0], ["Nb", 13.56, -11.5, 1.99], ["Nb", 7.65, -3.93, -7.64], ["Nb", 5.77, -9.63, -3.84], ["Nb", 15.39, 0.01, -3.83], ["Nb", 15.39, 0.0, 0.0], ["Nb", 7.7, -1.92, -1.92], ["Nb", 7.64, -3.85, 3.79], ["Nb", 9.67, -3.86, 5.83], ["Ir", 17.31, -3.86, -9.62], ["Ir", 17.32, -5.77, -7.7], ["Ir", 17.34, -7.66, -5.78], ["Ir", 15.42, -11.56, -3.88], ["Ir", 17.32, -9.61, -3.84], ["Ir", 19.26, -7.7, -3.86], ["Ir", 15.41, -13.47, -1.93], ["Ir", 19.24, -9.61, -1.92], ["Ir", 11.56, -5.77, -9.6], ["Ir", 13.46, -3.85, -9.61], ["Ir", 15.4, -1.94, -9.61], ["Ir", 9.61, -9.61, -7.74], ["Ir", 11.56, -7.73, -7.7], ["Ir", 13.49, -5.82, -7.67], ["Ir", 15.37, -3.88, -7.73], ["Ir", 9.62, -11.54, -5.76], ["Ir", 11.55, -9.64, -5.77], ["Ir", 13.47, -7.7, -5.77], ["Ir", 15.4, -5.77, -5.76], ["Ir", 17.32, -3.85, -5.77], ["Ir", 9.64, -13.49, -3.85], ["Ir", 11.55, -11.54, -3.84], ["Ir", 13.47, -9.6, -3.84], ["Ir", 15.38, -7.72, -3.84], ["Ir", 17.32, -5.78, -3.84], ["Ir", 9.61, -15.39, -1.92], ["Ir", 11.55, -13.48, -1.92], ["Ir", 13.48, -11.55, -1.92], ["Ir", 15.38, -9.61, -1.93], ["Ir", 17.32, -7.71, -1.92], ["Ir", 15.39, -11.53, -0.01], ["Ir", 17.34, -9.61, 0.03], ["Ir", 19.25, -7.71, 0.03], ["Ir", 5.73, -7.7, -9.64], ["Ir", 7.69, -5.77, -9.63], ["Ir", 9.6, -3.81, -9.62], ["Ir", 5.77, -9.6, -7.68], ["Ir", 7.67, -7.67, -7.7], ["Ir", 9.64, -5.77, -7.71], ["Ir", 11.54, -3.86, -7.7], ["Ir", 13.47, -1.93, -7.7], ["Ir", 15.39, 0.0, -7.68], ["Ir", 5.76, -11.56, -5.78], ["Ir", 7.7, -9.63, -5.79], ["Ir", 11.55, -5.77, -5.78], ["Ir", 13.49, -3.84, -5.77], ["Ir", 15.39, -1.93, -5.77], ["Ir", 7.66, -11.53, -3.86], ["Ir", 9.61, -9.62, -3.86], ["Ir", 11.53, -7.66, -3.88], ["Ir", 13.47, -5.77, -3.85], ["Ir", 15.4, -3.85, -3.87], ["Ir", 7.69, -13.45, -1.95], ["Ir", 9.58, -11.56, -1.9], ["Ir", 11.55, -9.6, -1.94], ["Ir", 13.48, -7.64, -1.89], ["Ir", 15.41, -5.76, -1.92], ["Ir", 17.31, -3.85, -1.91], ["Ir", 7.67, -15.41, 0.01], ["Ir", 9.61, -13.46, 0.0], ["Ir", 13.47, -9.62, -0.01], ["Ir", 17.33, -5.77, 0.01], ["Ir", 15.4, -9.6, 1.93], ["Ir", 17.36, -7.65, 1.96], ["Ir", 3.84, -7.72, -7.67], ["Ir", 5.77, -5.76, -7.74], ["Ir", 5.77, -7.7, -5.77], ["Ir", 7.67, -5.8, -5.77], ["Ir", 9.62, -3.86, -5.77], ["Ir", 11.58, -1.95, -5.76], ["Ir", 13.47, 0.0, -5.77], ["Ir", 7.69, -7.7, -3.81], ["Ir", 9.63, -5.76, -3.82], ["Ir", 11.55, -3.87, -3.82], ["Ir", 13.49, -1.93, -3.82], ["Ir", 5.78, -11.55, -1.92], ["Ir", 7.7, -9.62, -1.92], ["Ir", 9.62, -7.69, -1.93], ["Ir", 11.57, -5.8, -1.92], ["Ir", 13.47, -3.85, -1.91], ["Ir", 15.39, -1.94, -1.91], ["Ir", 7.7, -11.54, 0.0], ["Ir", 9.64, -9.6, 0.02], ["Ir", 11.55, -7.7, 0.02], ["Ir", 13.47, -5.77, 0.02], ["Ir", 15.38, -3.87, 0.05], ["Ir", 7.7, -13.47, 1.93], ["Ir", 9.63, -11.54, 1.94], ["Ir", 11.55, -9.64, 1.94], ["Ir", 13.47, -7.69, 1.94], ["Ir", 15.4, -5.77, 1.94], ["Ir", 17.32, -3.85, 1.93], ["Ir", 13.47, -9.6, 3.86], ["Ir", 15.4, -7.69, 3.85], ["Ir", 17.32, -5.77, 3.86], ["Ir", 3.85, -5.77, -5.77], ["Ir", 5.74, -3.82, -5.76], ["Ir", 7.7, -1.92, -5.78], ["Ir", 3.85, -7.69, -3.85], ["Ir", 5.78, -5.77, -3.87], ["Ir", 7.69, -3.84, -3.85], ["Ir", 9.63, -1.93, -3.85], ["Ir", 11.54, -0.01, -3.86], ["Ir", 13.47, 1.92, -3.84], ["Ir", 5.75, -7.69, -1.9], ["Ir", 7.68, -5.76, -1.93], ["Ir", 9.62, -3.83, -1.91], ["Ir", 11.55, -1.92, -1.93], ["Ir", 13.45, 0.0, -1.92], ["Ir", 5.81, -9.62, -0.01], ["Ir", 7.67, -7.68, -0.03], ["Ir", 9.62, -5.77, 0.0], ["Ir", 11.53, -3.85, -0.01], ["Ir", 13.46, -1.93, 0.0], ["Ir", 5.79, -11.51, 1.9], ["Ir", 7.69, -9.59, 1.93], ["Ir", 9.61, -7.69, 1.92], ["Ir", 11.54, -5.77, 1.93], ["Ir", 13.48, -3.85, 1.92], ["Ir", 15.39, -1.93, 1.93], ["Ir", 7.67, -11.53, 3.85], ["Ir", 9.63, -9.62, 3.85], ["Ir", 11.55, -7.68, 3.87], ["Ir", 13.47, -5.78, 3.86], ["Ir", 15.39, -3.85, 3.9], ["Ir", 13.5, -7.71, 5.78], ["Ir", 15.38, -5.74, 5.79], ["Ir", 17.34, -3.85, 5.76], ["Ir", 1.95, -3.84, -5.75], ["Ir", 3.83, -3.84, -3.82], ["Ir", 5.76, -1.9, -3.83], ["Ir", 7.69, 0.02, -3.83], ["Ir", 3.83, -5.79, -1.92], ["Ir", 5.77, -3.85, -1.92], ["Ir", 9.64, 0.01, -1.93], ["Ir", 11.58, 1.95, -1.92], ["Ir", 13.47, 3.84, -1.92], ["Ir", 3.85, -7.71, 0.0], ["Ir", 5.78, -5.75, 0.03], ["Ir", 7.7, -3.85, 0.01], ["Ir", 9.64, -1.93, 0.01], ["Ir", 11.54, 0.0, 0.03], ["Ir", 13.49, 1.9, 0.01], ["Ir", 5.77, -7.7, 1.93], ["Ir", 7.7, -5.8, 1.95], ["Ir", 9.63, -3.85, 1.93], ["Ir", 11.57, -1.93, 1.95], ["Ir", 13.47, 0.0, 1.93], ["Ir", 5.77, -9.61, 3.85], ["Ir", 7.71, -7.69, 3.86], ["Ir", 9.62, -5.75, 3.85], ["Ir", 11.55, -3.85, 3.84], ["Ir", 13.46, -1.92, 3.86], ["Ir", 15.41, -0.02, 3.82], ["Ir", 5.78, -11.52, 5.76], ["Ir", 7.7, -9.61, 5.77], ["Ir", 9.63, -7.69, 5.78], ["Ir", 11.56, -5.78, 5.78], ["Ir", 13.47, -3.84, 5.78], ["Ir", 15.39, -1.92, 5.77], ["Ir", 11.56, -7.69, 7.7], ["Ir", 13.48, -5.78, 7.7], ["Ir", 15.4, -3.83, 7.71], ["Ir", 1.93, -3.84, -1.92], ["Ir", 3.85, -1.92, -1.92], ["Ir", 5.77, 0.02, -1.92], ["Ir", 3.82, -3.85, -0.02], ["Ir", 5.79, -1.91, 0.0], ["Ir", 7.7, 0.03, -0.02], ["Ir", 9.63, 1.93, -0.01], ["Ir", 11.54, 3.87, 0.0], ["Ir", 3.85, -5.78, 1.92], ["Ir", 5.77, -3.87, 1.9], ["Ir", 7.71, -1.91, 1.92], ["Ir", 9.64, 0.01, 1.89], ["Ir", 11.55, 1.92, 1.92], ["Ir", 3.83, -7.71, 3.84], ["Ir", 5.78, -5.78, 3.88], ["Ir", 9.62, -1.94, 3.85], ["Ir", 11.55, 0.01, 3.88], ["Ir", 5.75, -7.71, 5.77], ["Ir", 7.7, -5.76, 5.78], ["Ir", 11.56, -1.92, 5.78], ["Ir", 5.77, -9.63, 7.7], ["Ir", 7.68, -7.71, 7.69], ["Ir", 9.62, -5.79, 7.71], ["Ir", 1.92, -1.91, 0.02], ["Ir", 3.84, -0.02, -0.02], ["Ir", 5.75, 1.88, 0.02], ["Ir", 1.93, -3.84, 1.93], ["Ir", 3.83, -1.91, 1.95], ["Ir", 5.77, 0.0, 1.92], ["Ir", 3.85, -3.85, 3.85], ["Ir", 3.85, -5.78, 5.77], ["Ir", 3.85, -7.69, 7.7], ["Ir", 3.85, -9.61, 9.62]]}, "run_times": ["relaxations with the learned potential PET-MAD, and not DFT, 4 runs (208 atoms): 20 to 32 s each on 4 vCPUs (AMD EPYC, Intel Xeon).", "PBEsol relaxation, in VASP, 4 runs (208 atoms): 1,807 to 4,288 s each on 32 vCPUs (AMD EPYC, Intel Xeon).", "r²SCAN single point with optical matrix elements, in VASP, 6 runs (208 atoms): 3,081 to 7,411 s each on 32 vCPUs (AMD EPYC, Intel Xeon).", "PBEsol single point with optical matrix elements, in VASP, 6 runs (208 atoms): 2,370 to 7,155 s each on 32 vCPUs (AMD EPYC, Intel Xeon).", "LDA single point with optical matrix elements, in VASP, 6 runs (208 atoms): 1,721 to 13,198 s each on 32 vCPUs (AMD EPYC, Intel Xeon)."]}